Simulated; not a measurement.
{"formula": "YF3", "space_group": "Pnma", "property": "point defect", "of": {"defect": "Ca on Y's site"}, "method": {"name": "DD-RSH-CAM supercell at one k-point, with the atoms relaxed from where r²SCAN left them after a search in PBEsol, and corrected for its size, with r²SCAN's changes of energy in a larger supercell of 192 atoms", "program": "VASP 6.6.1, with our DFT code for the band gap and the permittivities, and pydefect 0.10.1 for the correction", "known_error": "Four deep acceptors' levels were 0.4 to 1.2 eV deeper than measured; those tests had no larger supercell and no relaxation in the hybrid."}, "notes": ["Charges from +1 to −1 were calculated, in a supercell of 96 atoms whose images lie 10.3 Å apart. There, at one mean-value k-point, away from Γ, VASP relaxed 22 defect structures with PBEsol, and then, with r²SCAN, the best at each charge that the defect held. A relaxation stops, often at its first step in the second functional, once it is predicted to gain under 4 meV more in the first or 8 meV in the second, and that gain is counted. One that runs out of steps may have up to 50 meV left. The size correction (after Kumagai and Oba) uses a static permittivity of 9.2 to 14.1 by axis.", "Only the nearest neighbours are listed, so longer bonds may be left out.", "In our tests on seven alkali halides, DD-RSH-CAM's gap was within 0.45 eV of the measured one in five, and 0.8 and 1.3 eV too wide in the two fluorides. So this gap may be too wide, and levels may lie nearer one edge or both than is given.", "The remaining notes are on the crystal's structure and ground state.", "The gap of a halide in r²SCAN is typically 25 to 35% too narrow, by our tests."], "caution": "Some of these results are doubtful; see the notes after them.", "values": {"host_band_gap_eV": 13.55, "stable_charges": [0, -1], "further_charges_may_be_stable": true, "transition_levels": [{"charges": "0/-1", "above_valence_band_eV": 3.38, "below_conduction_band_eV": 10.18}], "capture_of_a_carrier": {"charge_before": 0, "captures": "electron", "zero_phonon_line_eV": 10.18, "relaxation_energy_eV": 2.11, "mean_phonon_energy_meV": 40, "huang_rhys_factor": 52.2, "classical_barrier_to_nonradiative_capture_eV": 7.73, "emission_peak_if_radiative_eV": 8.07, "emission_width_at_300_K_eV": 0.85}}, "structure": {"cell": {"a": 6.378, "b": 6.862, "c": 4.375}, "sites": [["Y", "4c", 0.1311, 0.25, 0.0621], ["F", "4c", 0.4775, 0.25, 0.912], ["F", "8d", 0.1653, 0.5632, 0.8798]], "relaxed_in": "r²SCAN", "starting_structure": "a measured one from the Crystallography Open Database"}, "ground_state": {"method": "r²SCAN", "program": "our DFT code", "energy_above_hull_meV_per_atom": 0, "magnetic_order": "none"}, "notes_on_the_results": {"notes": ["VASP then relaxed the perfect cell and four of the defect's structures in DD-RSH-CAM, on the same lattice. The perfect cell's atoms moved by up to 0.08 Å, which gained 0.20 eV, and the defect's structures were given the same moves beforehand. The valence-band top is the perfect cell's highest level, moved by r²SCAN's step from its k-point to the true top. The gap of 13.55 eV is DD-RSH-CAM's by our DFT code on r²SCAN's structure, less the 0.08 eV by which relaxing narrowed it at the cell's k-point. DD-RSH-CAM's share of exact exchange falls from 100% at short range to 39% at long range, which is the inverse of the crystal's electronic permittivity, and is half way between at 0.3 Å.", "With r²SCAN, VASP also relaxed the states that are stable or nearly so in a larger supercell, of 192 atoms whose images lie 13.7 Å apart, and corrected them likewise. That changed their energies by +0.03 eV at 0 and +0.02 eV at −1. DD-RSH-CAM wasn't run in that cell, and its energies at those charges are given the same changes.", "As the Fermi level rises through the gap, the defect's charge goes from 0 to −1. (0/−1) lies 3.38 eV above the valence-band top and 10.18 eV below the conduction-band bottom. No positive state was found to be stable in the gap (but no starting structure put a second hole into the first one's distortion).", "Counting from the valence-band top, the study from r²SCAN's energies, in HSE06's gap of 10.3 eV, has (0/−1) at 2.19 eV. That puts (0/−1) 8.07 eV below HSE06's conduction-band bottom. That study's energy at a charge of 0 isn't plain r²SCAN's, whose self-interaction tends to spread a carrier. The trapped hole's energy is taken from its orbital, as calculated in the same structure without that carrier.", "At a charge of −1, it has 9 F at 2.35 to 2.77 Å, where Y had 9 F at 2.25 to 2.53 Å. At a charge of 0, with one unpaired electron and 92% of the atoms' spin on one F, it has 9 F at 2.27 to 2.59 Å, where Y had 9 F at 2.25 to 2.53 Å.", "At a charge of +1 the run of a structure that isn't among the stable ones in r²SCAN didn't finish soundly, and is left out.", "The defect's own relaxation in DD-RSH-CAM gained 1.36 eV at 0 and 0.02 eV at −1. With self-interaction taken out, the study in r²SCAN traps a hole 2.19 eV from the valence-band top, at a charge of 0. Methods can differ by half an eV or more on such a carrier, even on one structure.", "At a charge of 0 the defect can capture an electron from the conduction-band bottom, which frees 10.18 eV. The atoms then move, by 4.5 amu^½ Å in mass-weighted distance, and give 2.11 eV to phonons, so the emission peaks at 8.07 eV. Of that relaxation, 0.54 eV is the correction for the cell's size, mostly for the ions' polarisation beyond it. The motion and its forces are only those within the cell. By the forces that set off that motion, the phonons' mean energy is 40 meV, and so the Huang–Rhys factor is 52. That makes the band 0.69 eV wide at half its height in the cold, and 0.85 eV at 300 K. The two states' parabolas cross 7.7 eV up, which is the classical barrier to capture without light. Any error in DD-RSH-CAM's gap passes into these energies. Stiff modes rule the phonons' mean energy, so the Huang–Rhys factor is a lower bound. This hybrid's light wasn't checked against measurement.", "At a charge of +1 at least one starting structure didn't settle, or rearranged the whole cell, and is left out."]}, "run_times": {"this_property": ["Our DFT code, r²SCAN DFPT permittivity and Born charges with their ground state (16 atoms, 48 k-points, further k-points of its own for the field's response): 20 s on 4 vCPUs (Intel Xeon Platinum 8259CL).", "Our DFT code, RPA@r²SCAN dielectric matrix at one q-point with its ground state (16 atoms, 2 k-points, 799 empty bands, 150 eV screening cutoff): 10 s on 16 vCPUs (AMD EPYC).", "Our DFT code, DD-RSH-CAM single point (16 atoms, 45 k-points): 24 s on 16 vCPUs (AMD EPYC).", "Our DFT code, DD-RSH-CAM's screened stand-in single point with band energies (16 atoms, 45 k-points, bands at 8 k-points): 73 s on 16 vCPUs (AMD EPYC).", "Our DFT code, r²SCAN single point (16 atoms, 48 k-points): 14 s on 4 vCPUs (Intel Xeon).", "Our DFT code, HSE06 single point with band energies (16 atoms, 45 k-points, bands at 8 k-points): 62 s on 16 vCPUs (AMD EPYC).", "Our DFT code, r²SCAN single point with band energies (16 atoms, 108 k-points, bands at 4 k-points): 7 s on 4 vCPUs (AMD EPYC).", "Our DFT code, r²SCAN DFPT Γ-point phonons, permittivity and Born charges with their ground state (16 atoms, 48 k-points, further k-points of its own for the field's response): 24 s on 16 vCPUs (AMD EPYC).", "pydefect, finite-size charge corrections, 33 runs: 2 to 5 s each on 4 vCPUs, summing to 90 s.", "Its runs, timed or not, include those on the perfect crystal, and the semilocal search for the defect's structures."]}}